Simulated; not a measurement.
{"formula": "SrRhZn2Ga", "space_group": "P4/mmm", "property": "electric field gradients and quadrupole couplings", "method": {"name": "r²SCAN", "program": "dft", "known_error": "In our tests on 74 crystals, 83 quadrupole couplings of various elements lay typically 10% from the measured ones, and within 25% four times in five, though small ones can be far off."}, "notes": ["The gradients are for atoms at rest. Vzz is the tensor's principal value of largest size. A coupling is the size of eQVzz/h, for the isotope's tabulated quadrupole moment Q (Stone, IAEA, INDC(NDS)-0833, 2021)."], "caution": "Some of these results are doubtful; see the notes after them.", "structure": {"cell": {"a": 4.824, "c": 4.713}, "sites": [["Sr", "1a", 0, 0, 0], ["Rh", "1d", 0.5, 0.5, 0.5], ["Zn", "2e", 0, 0.5, 0.5], ["Ga", "1c", 0.5, 0.5, 0]], "relaxed_in": "r²SCAN", "starting_structure": "a calculated one from the Alexandria database"}, "values": {"sites": {"Sr": {"Vzz_1e21_V_per_m2": -0.03}, "Rh": {"Vzz_1e21_V_per_m2": 0.42, "asymmetry": 0.0}, "Zn": {"Vzz_1e21_V_per_m2": -13.7, "asymmetry": 0.07, "isotope": "67Zn", "quadrupole_coupling_size_MHz": 40.4, "highest_NQR_line_MHz": 12.1}, "Ga": {"Vzz_1e21_V_per_m2": -19.7, "asymmetry": 0.0, "Vzz_axis": "along c (towards a neighbouring Rh)", "isotope": "69Ga", "quadrupole_coupling_size_MHz": 81.3, "highest_NQR_line_MHz": 40.6}}}, "ground_state": {"method": "r²SCAN", "program": "dft", "energy_above_hull_meV_per_atom": 81, "magnetic_order": "none"}, "notes_on_the_results": {"notes": ["By Löwdin's projections, Ga's p orbital along the axis of Vzz holds 1.00 electrons, and the two across it 0.76 each on average. These counts move charge from anions to cations, so they compare only between sites with like neighbours, and to about 0.03 electron. In our tests such counts followed large changes of a gradient, but not always those of about 10%.", "At Sr, Rh and Zn, a coarser mesh of k-points may change the gradient by up to a quarter, or by 0.04 × 10²¹ V/m² where it is small.", "At Sr the asymmetry comes out as 0.00, and 87Sr's coupling and highest NQR line as 0.226 and 0.038 MHz. Only Vzz is given as a value, and it shows only that the gradient is near zero, since in a metal so small a one may be mostly the k-mesh's noise."]}, "run_times": {"this_property": ["r²SCAN single point with electric field gradients, 2 runs (5 atoms): 24 s (1,694 k-points) and 38 s (3,456 k-points) on 4 vCPUs (Intel Xeon).", "r²SCAN single point (5 atoms, 800 k-points): 21 s on 4 vCPUs (Intel Xeon).", "Together these used 5.5 vCPU-minutes."]}}